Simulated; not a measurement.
{"formula": "Cr3Mn2N", "space_group": "P4_1", "property": "orbital make-up of the electronic states", "method": {"name": "r²SCAN, with Löwdin's projections of the states", "program": "our DFT code", "known_error": "In our tests on 61 crystals, our DFT code and VASP agreed within 0.05 eV on a centre and 1 point on a share nine times in ten, but another choice of orbitals often changes a share by 10 to 60% of itself, and typically moves a centre by 0.1 eV, or by 0.3 for an early metal's d and 0.7 for a metal's p."}, "notes": ["Our DFT code projects the states on free atoms' orbitals, made orthogonal by Löwdin's method, and our own script averages over energy, so counts and shares are approximate.", "A shell's centre is the mean energy of the middle 80% of its filled states, over all its element's atoms, and its marks are the means around their 10% and 90% points. Its count includes its share of the bonds, so a formally empty shell has one too.", "What a shell has below the lowest energy that is counted, as in the 2s bands of N, O and F, is left out, so its count can be short.", "Energies are from the Fermi level, and states are counted down to −12 eV. A shell may have gaps between its marks, so its centre is a mean and needn't be a level. Weight in a distant band can pull a mark far out, and the centre too.", "Densities of states are of both spins, and are converged to about 5%, except beside narrow peaks and in dips. Those at the Fermi level are averaged over about 0.1 eV, so beside a steep edge they take in its tail.", "The rest of the states lies in shells that aren't named, such as most elements' outer s, or in no orbital, as between the atoms. Most metals' empty p shells aren't projected on, so their neighbours' counts and shares take in part of that weight.", "The remaining notes are on the crystal's structure and ground state.", "r²SCAN can give a metal moments that are too large, or that the real one lacks, and can choose the wrong order.", "r²SCAN's large moments on Mn made several metals' volumes over 5% too large in our tests.", "r²SCAN puts the magnetic metals Cr, Fe and Co too low in energy beside many of their compounds, so this crystal's energy above the hull may be too high."], "caution": "The crystal's structure or ground state is in some doubt; see the notes after the results.", "structure": {"cell": {"a": 6.612, "c": 6.604}, "sites": [["Cr", "4a", 0.0375, 0.4608, 0], ["Cr", "4a", 0.1155, 0.2165, 0.6538], ["Cr", "4a", 0.3008, 0.378, 0.3437], ["Mn", "4a", 0.0903, 0.8326, 0.8148], ["Mn", "4a", 0.3182, 0.5776, 0.6893], ["N", "4a", 0.1273, 0.6177, 0.2557]], "relaxed_in": "r²SCAN", "starting_structure": "a calculated one from the Alexandria database"}, "values": {"filled_shells": {"Cr 3d": {"electrons_per_atom": 4.9, "centre_eV": -2.43, "lower_mark_eV": -5.2, "upper_mark_eV": -0.8}, "Mn 3d": {"electrons_per_atom": 5.6, "centre_eV": -3.36, "lower_mark_eV": -4.4, "upper_mark_eV": -1.3}, "N 2p": {"electrons_per_atom": 4.2, "centre_eV": -5.43, "lower_mark_eV": -6.9, "upper_mark_eV": -2.4}}, "states_at_the_fermi_level_per_eV_per_atom": 0.34, "mean_states_per_eV_per_atom_in_ranges_from_the_fermi_level": {"−1.5 to 0 eV": 0.67, "−0.3 to 0 eV": 0.56, "0 to 0.3 eV": 0.47, "0 to 1.5 eV": 0.97}, "shares_at_the_fermi_level_percent": {"Cr 3d": 55, "Mn 3d": 25, "N 2p": 5, "the rest": 16}, "states_at_the_fermi_level_per_eV_per_atom_of_its_element": {"Cr 3d": 0.37, "Mn 3d": 0.26, "N 2p": 0.094}}, "ground_state": {"method": "r²SCAN", "program": "our DFT code", "energy_above_hull_meV_per_atom": 141, "magnetic_order": "antiferromagnetic"}, "notes_on_the_results": {"notes": ["Within 1.5 eV of the Fermi level the density of states, per eV and atom and averaged over about 0.1 eV, is highest (1.24) at +0.90 eV. Within 1.5 eV of the Fermi level it is lowest (0.33) at +0.05 eV.", "The remaining notes are on the crystal's structure and ground state.", "The crystal's relaxation began in space group P4_132 with 24 atoms in the primitive cell, and didn't keep that symmetry.", "A non-collinear magnetic order, of which none was calculated, is likely to be lower."]}, "run_times": {"this_property": ["Our DFT code, r²SCAN single point with density of states (24 atoms, 6×6×6 k-mesh, 10×10×10 k-mesh for the density of states, spin-polarised): 21 min on 16 vCPUs (Intel Xeon)."]}}